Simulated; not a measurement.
{"material": "amorphous SiO₂/largely crystalline HfO₂ with an oxide layer of 75% In and 25% Sr", "family": "dipole layers between amorphous silica and largely crystalline hafnia", "design": {"dopant": "In", "codopant": "Sr", "share": 25}, "added_cations_1e14_per_cm2": {"In": 5.44, "Sr": 1.81}, "method": "Learned potentials made this structure. NEP89 quenched the two films, and PET-MAD relaxed them, and then, with every mass set to 25 u, melted the middle of the stack at 5000 K, held it at 3200 K for 4.5 ps, cooled it to 1400 K in 9 ps and then to 100 K, and relaxed it. r²SCAN at 500 eV (PAW, Γ point, dipole correction) then relaxed it for up to 12 steps, towards 0.12 eV/Å. Atoms tagged 0 stayed where the potentials put them, and those tagged 2 moved as one body. The undoped stacks' and crystalline oxides' values were calculated beforehand in the DFT code, with the same PAW files. A threshold shift is the vacuum step of a blank, which is the same stack with a layer of HfO₂, less this stack's.", "check_against_measurements": "This method missed its check: for six elements, differences between mean shifts were 0.32 V off, where 0.25 was allowed and predicting no change gives 0.44. That supports a large change's direction, and not its size. The other quantities are unchecked. No measured shift was compared for In. Measured with Sr alone, in other stacks: the most negative of five caps of unknown dose (Kirsch et al., Applied Physics Letters, 2008), whose shifts were 0.25 to 0.6 V in size (Sivasubramani et al., VLSI Symposium 2007).", "limits": "There is no silicon channel, gate metal or fixed charge, and the layer was put at the interface by hand. The potentials have no explicit long-range electrostatics. PET-MAD's energies favour large dipoles more than r²SCAN's do, so it probably exaggerates differences between layers. The slab's free faces can set its gap. The melt's height is fixed by an assumed volume for each oxide, which the added thickness mostly repeats.", "note": "This is one small glass. Its step scatters from glass to glass by 0.6 to 1.2 V, depending on the layer, so only the mean of many is a prediction. A state's shares are as the DFT code divides it among the atoms, and another division would give other shares.", "zero_of_the_shifts": "The blank only adds HfO₂ to HfO₂, which should shift nothing, yet its vacuum step lies 0.26 ± 0.05 V from that of the stack with no layer, for an unknown cause. So the zero of these shifts is unsure by about that much, and those from the blank were mostly more negative than the measured ones.", "threshold_shift_of_all_cells_V": {"mean": -0.549, "standard_error": 0.076, "cells": 127, "mean_from_the_stack_with_no_layer": -0.278}, "r2SCAN": {"vacuum_step_hafnia_less_silica_eV": -0.879, "slab_gap_eV": 3.386, "highest_filled_state_shares": {"Si": 0.0, "O": 0.96, "Hf": 0.04, "In": 0.0, "Sr": 0.0}, "lowest_empty_state_shares": {"Si": 0.05, "O": 0.58, "Hf": 0.05, "In": 0.3, "Sr": 0.02}, "threshold_shift_V": -0.54, "largest_force_left_eV_per_angstrom": 0.094, "dopants": {"In": {"effective_coordination_number": 4.89, "oxygen_bond_angstrom": 2.137, "share_of_its_oxygens_on_Si": 0.64, "share_of_its_oxygens_on_Hf": 0.55}, "Sr": {"effective_coordination_number": 5.72, "oxygen_bond_angstrom": 2.597, "share_of_its_oxygens_on_Si": 0.92, "share_of_its_oxygens_on_Hf": 0.42}}, "Si_O_Si_bridges": 36, "oxygens_on_one_Si": 24, "O_O_bonds": 0}, "structure_from_the_learned_potentials": {"cell_angstrom": [10.5, 10.5, 29.0], "elements": "Si O O Si Si Si Si O O Si Si O Si O O O O O O Si O O Si O O O O Si O Si O Si O O O O O O Si O O O Si O Si O Si Si O Si O Si Si O O Si O O O O O O O Si O Si O O O O O O O O O Hf Hf Hf O O O Hf O Hf O Hf O Hf Hf Hf O O O Hf O O Hf Hf O O Hf Hf O O O Hf O O Hf O O Hf O O O O O Hf Hf O O Hf O O Hf O O Hf Hf O O O O O O O O O O O Hf O O O O O In O O O O Sr In In In O O In O In O O Sr", "tags": "0001100000110101011101100110010111110111010011111000110111100100101010101212122222122221221121121121212111221112112121221122122221112112112111221111111111111111111", "positions_angstrom": [[0.76, 0.581, 5.906], [4.452, 4.374, 8.072], [8.65, 3.185, 6.795], [2.087, 10.276, 15.552], [9.988, 5.1, 10.353], [4.683, 7.5, 6.605], [5.706, 1.906, 5.998], [0.191, 9.733, 6.612], [2.17, 0.05, 5.253], [8.631, 1.666, 6.206], [7.009, 5.696, 10.676], [2.93, 5.881, 9.5], [9.533, 9.768, 7.755], [1.677, 5.727, 16.016], [4.379, 6.017, 5.992], [0.424, 4.168, 11.205], [1.183, 1.844, 6.831], [1.528, 0.421, 11.055], [8.606, 5.528, 11.145], [7.805, 10.479, 12.371], [5.341, 3.475, 5.733], [5.692, 10.099, 9.314], [8.09, 7.218, 15.975], [3.704, 10.429, 7.508], [3.813, 7.754, 7.961], [4.151, 9.916, 11.513], [0.175, 6.562, 10.039], [9.352, 4.511, 7.398], [2.787, 3.875, 6.095], [3.285, 5.307, 16.145], [4.206, 8.718, 5.615], [0.027, 2.858, 14.576], [10.251, 9.981, 9.22], [8.187, 5.921, 16.99], [2.849, 8.821, 15.591], [6.788, 9.302, 11.597], [7.197, 1.58, 5.455], [6.404, 6.301, 12.101], [3.267, 4.311, 9.189], [6.326, 4.296, 10.304], [8.646, 0.603, 7.448], [3.526, 3.809, 10.679], [1.56, 3.396, 7.042], [2.054, 3.38, 8.587], [3.494, 7.389, 9.472], [3.992, 5.621, 17.601], [1.128, 7.461, 10.999], [3.148, 0.727, 11.145], [4.831, 7.773, 10.335], [7.62, 7.162, 7.754], [9.89, 1.242, 5.212], [4.726, 0.668, 8.538], [5.428, 9.245, 10.671], [3.668, 1.768, 12.279], [8.622, 8.436, 7.751], [0.051, 10.171, 10.806], [7.171, 6.71, 9.309], [3.782, 1.267, 9.722], [7.719, 8.641, 16.69], [9.582, 4.357, 8.994], [0.354, 4.46, 6.763], [0.163, 8.694, 11.538], [4.675, 0.869, 5.278], [4.265, 4.461, 6.447], [9.171, 0.265, 11.485], [3.661, 10.243, 5.883], [2.253, 8.225, 10.091], [8.454, 5.859, 7.17], [1.694, 6.647, 12.259], [5.608, 1.663, 7.615], [6.782, 1.201, 12.614], [6.298, 7.531, 6.867], [6.26, 4.42, 15.792], [6.586, 1.622, 23.785], [9.851, 0.451, 17.659], [5.148, 1.621, 22.26], [9.722, 10.304, 19.556], [10.403, 5.116, 22.255], [6.26, 10.37, 21.973], [9.03, 5.115, 23.724], [3.734, 6.876, 21.78], [10.398, 1.621, 22.257], [4.964, 10.222, 17.981], [5.145, 8.622, 22.265], [3.732, 10.374, 21.777], [7.733, 10.37, 23.358], [8.992, 3.361, 21.772], [6.223, 4.935, 17.733], [7.736, 6.869, 23.358], [7.736, 3.366, 23.356], [4.932, 1.617, 14.917], [5.992, 6.953, 18.33], [3.774, 8.626, 23.737], [10.133, 5.195, 16.67], [1.278, 3.124, 13.529], [8.986, 6.871, 21.773], [6.442, 8.914, 18.412], [3.485, 10.234, 19.6], [1.334, 8.621, 23.785], [10.28, 5.217, 20.135], [2.483, 6.871, 23.362], [9.25, 3.604, 19.639], [6.269, 3.369, 21.964], [10.043, 1.751, 20.066], [0.502, 9.763, 15.536], [3.76, 3.483, 19.626], [1.019, 3.369, 21.964], [6.591, 5.117, 23.785], [3.127, 2.491, 14.334], [7.058, 6.928, 14.748], [2.595, 0.672, 16.823], [2.485, 3.369, 23.359], [4.353, 1.545, 20.067], [0.29, 6.876, 17.791], [1.012, 6.871, 21.972], [2.633, 8.146, 19.24], [1.01, 10.372, 21.971], [4.145, 6.761, 19.487], [2.481, 10.372, 23.361], [9.026, 8.621, 23.728], [7.553, 4.039, 18.894], [1.031, 6.854, 19.634], [3.776, 1.621, 23.734], [3.741, 3.367, 21.776], [5.744, 5.452, 14.079], [6.261, 6.872, 21.974], [1.339, 5.118, 23.785], [10.397, 8.622, 22.257], [5.152, 5.118, 22.261], [2.527, 5.521, 19.788], [4.128, 6.159, 15.042], [5.035, 8.667, 20.071], [8.982, 10.372, 21.771], [10.164, 3.58, 17.804], [2.141, 3.01, 18.72], [6.586, 8.62, 23.788], [7.241, 1.161, 16.177], [1.617, 0.255, 19.224], [1.333, 1.624, 23.786], [10.479, 8.558, 20.16], [1.069, 1.709, 17.776], [5.098, 5.049, 20.102], [3.78, 5.12, 23.73], [9.026, 1.616, 23.73], [8.172, 9.718, 13.768], [2.56, 0.486, 14.192], [5.285, 3.204, 11.719], [0.895, 2.203, 15.782], [5.106, 3.2, 18.088], [7.848, 9.796, 19.33], [9.275, 1.827, 14.32], [4.796, 9.848, 13.98], [8.986, 0.061, 15.707], [2.146, 4.612, 12.169], [5.283, 1.527, 16.97], [3.976, 4.162, 13.266], [3.282, 3.715, 15.886], [1.111, 7.772, 16.038], [9.852, 4.292, 14.943], [7.118, 2.353, 14.48], [9.615, 7.174, 15.325], [6.628, 3.84, 13.222], [8.664, 7.362, 12.877]]}, "structure_after_r2SCAN": {"cell_angstrom": [10.5, 10.5, 29.0], "elements": "Si O O Si Si Si Si O O Si Si O Si O O O O O O Si O O Si O O O O Si O Si O Si O O O O O O Si O O O Si O Si O Si Si O Si O Si Si O O Si O O O O O O O Si O Si O O O O O O O O O Hf Hf Hf O O O Hf O Hf O Hf O Hf Hf Hf O O O Hf O O Hf Hf O O Hf Hf O O O Hf O O Hf O O Hf O O O O O Hf Hf O O Hf O O Hf O O Hf Hf O O O O O O O O O O O Hf O O O O O In O O O O Sr In In In O O In O In O O Sr", "tags": "0001100000110101011101100110010111110111010011111000110111100100101010101212122222122221221121121121212111221112112121221122122221112112112111221111111111111111111", "positions_angstrom": [[0.76, 0.581, 5.906], [4.452, 4.374, 8.072], [8.65, 3.185, 6.795], [2.22, 10.379, 15.482], [10.013, 5.139, 10.328], [4.683, 7.5, 6.605], [5.706, 1.906, 5.998], [0.191, 9.733, 6.612], [2.17, 0.05, 5.253], [8.631, 1.666, 6.206], [7.043, 5.709, 10.644], [2.929, 5.888, 9.507], [9.533, 9.768, 7.755], [1.786, 5.836, 15.825], [4.379, 6.017, 5.992], [0.508, 4.257, 11.155], [1.183, 1.844, 6.831], [1.564, 0.469, 11.03], [8.631, 5.534, 11.125], [7.843, 10.545, 12.29], [5.341, 3.475, 5.733], [5.694, 10.091, 9.287], [8.214, 7.362, 15.824], [3.704, 10.429, 7.508], [3.813, 7.754, 7.961], [4.179, 9.942, 11.495], [0.158, 6.63, 10.025], [9.352, 4.511, 7.398], [2.787, 3.875, 6.095], [3.4, 5.439, 16.009], [4.206, 8.718, 5.615], [0.137, 2.962, 14.423], [10.285, 9.987, 9.194], [8.321, 6.077, 16.848], [2.994, 8.938, 15.586], [6.82, 9.345, 11.551], [7.197, 1.58, 5.455], [6.444, 6.368, 12.039], [3.268, 4.314, 9.184], [6.339, 4.33, 10.264], [8.646, 0.603, 7.448], [3.567, 3.814, 10.658], [1.56, 3.396, 7.042], [2.054, 3.38, 8.587], [3.502, 7.395, 9.471], [4.103, 5.81, 17.449], [1.138, 7.516, 10.974], [3.186, 0.765, 11.144], [4.838, 7.781, 10.334], [7.62, 7.162, 7.754], [9.89, 1.242, 5.212], [4.726, 0.668, 8.538], [5.44, 9.257, 10.654], [3.744, 1.804, 12.251], [8.622, 8.436, 7.751], [0.091, 10.229, 10.769], [7.188, 6.735, 9.301], [3.801, 1.287, 9.709], [7.882, 8.801, 16.53], [9.582, 4.357, 8.994], [0.354, 4.46, 6.763], [0.197, 8.762, 11.519], [4.675, 0.869, 5.278], [4.265, 4.461, 6.447], [9.203, 0.337, 11.404], [3.661, 10.243, 5.883], [2.266, 8.256, 10.057], [8.454, 5.859, 7.17], [1.714, 6.722, 12.239], [5.608, 1.663, 7.615], [6.826, 1.27, 12.521], [6.298, 7.531, 6.867], [6.396, 4.54, 15.69], [6.745, 1.836, 23.602], [9.969, 0.659, 17.51], [5.307, 1.835, 22.076], [9.866, 10.495, 19.402], [10.562, 5.33, 22.072], [6.419, 10.584, 21.789], [9.19, 5.329, 23.54], [3.893, 7.09, 21.597], [10.557, 1.834, 22.073], [5.093, 10.406, 17.799], [5.304, 8.836, 22.082], [3.891, 10.588, 21.594], [7.892, 10.583, 23.174], [9.151, 3.575, 21.589], [6.378, 5.129, 17.623], [7.895, 7.083, 23.174], [7.895, 3.58, 23.172], [5.043, 1.748, 14.808], [6.123, 7.158, 18.137], [3.933, 8.84, 23.554], [10.254, 5.325, 16.486], [1.387, 3.173, 13.373], [9.145, 7.085, 21.59], [6.571, 9.108, 18.242], [3.627, 10.434, 19.424], [1.493, 8.835, 23.601], [10.433, 5.413, 19.953], [2.642, 7.085, 23.179], [9.417, 3.792, 19.478], [6.428, 3.583, 21.781], [10.219, 1.948, 19.884], [0.636, 9.878, 15.469], [3.884, 3.707, 19.46], [1.178, 3.582, 21.781], [6.75, 5.331, 23.602], [3.188, 2.553, 14.32], [7.145, 7.054, 14.637], [2.748, 0.887, 16.659], [2.644, 3.583, 23.175], [4.488, 1.751, 19.874], [0.427, 7.002, 17.617], [1.171, 7.085, 21.788], [2.773, 8.349, 19.078], [1.169, 10.586, 21.788], [4.282, 6.972, 19.304], [2.64, 10.586, 23.178], [9.185, 8.835, 23.544], [7.716, 4.213, 18.752], [1.17, 7.049, 19.456], [3.935, 1.835, 23.55], [3.9, 3.581, 21.593], [5.844, 5.534, 13.978], [6.42, 7.086, 21.791], [1.498, 5.332, 23.601], [10.556, 8.836, 22.074], [5.311, 5.332, 22.077], [2.678, 5.722, 19.639], [4.229, 6.283, 14.89], [5.192, 8.878, 19.89], [9.141, 10.586, 21.587], [10.303, 3.734, 17.626], [2.269, 3.206, 18.57], [6.745, 8.834, 23.604], [7.358, 1.281, 16.076], [1.756, 0.437, 19.04], [1.492, 1.838, 23.603], [10.634, 8.754, 19.976], [1.194, 1.905, 17.642], [5.262, 5.267, 19.907], [3.939, 5.334, 23.546], [9.185, 1.83, 23.547], [8.241, 9.81, 13.685], [2.675, 0.528, 14.09], [5.347, 3.205, 11.691], [1.06, 2.361, 15.62], [5.248, 3.414, 17.955], [8.006, 9.938, 19.154], [9.394, 1.916, 14.22], [4.922, 9.941, 13.96], [9.097, 0.159, 15.61], [2.242, 4.7, 12.127], [5.423, 1.742, 16.855], [4.068, 4.214, 13.22], [3.401, 3.84, 15.817], [1.232, 7.872, 15.857], [9.968, 4.406, 14.764], [7.243, 2.457, 14.376], [9.725, 7.301, 15.14], [6.736, 3.923, 13.117], [8.719, 7.454, 12.756]]}, "run_times": ["melt and quench of 2 cells with the learned potential PET-MAD, 64 runs (163 atoms): 2,027 to 4,912 s each on 4 vCPUs (AMD EPYC, Intel Xeon).", "r²SCAN relaxation, 127 runs (163 atoms): 136 to 1,043 s each on 16 vCPUs (AMD EPYC, Intel Xeon).", "HSE06 single point, 4 runs (163 atoms): 420 to 833 s each on 16 vCPUs (AMD EPYC, Intel Xeon)."]}